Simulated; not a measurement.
{"formula": "Zr2InN", "space_group": "R-3m", "property": "relaxed structure and formation energy", "method": {"name": "r²SCAN", "program": "dft", "known_error": "On compounds other than oxides and halides in our tests, it missed measured formation enthalpies by 0.06 eV per atom and volumes by 1.6% on average. Its competing phases and elements may have used any of our builds. Put on one zero, their energies agreed within 0.13 meV per atom in nine of ten, but about one magnetic run in fifty ended in another state."}, "notes": ["A learned potential took the relaxation's first steps, and DFT finished it. No distortion of lower symmetry was looked for, except any that an order of spins or orbitals brings, so the crystal may be unstable against one.", "The hull is built from a list of measured and predicted phases of these elements, in the same method. Most of those were relaxed by a learned potential and then loosely by DFT, which in a few left the potential's cell as it was.", "In our tests the cohesive energies of 22 transition metals missed by 0.4 eV per atom on average, and a compound carries its elements' errors in proportion.", "The states at the Fermi level are averaged over about 0.1 eV.", "The formation energy is relative to ω-Zr (lower in r²SCAN than its usual form), tetragonal In and N₂ molecules."], "values": {"formation_energy_eV_per_atom": -1.187, "energy_above_hull_meV_per_atom": 37, "cohesive_energy_eV_per_atom": 5.83, "band_gap_eV": 0.0, "states_at_fermi_level_per_eV_per_atom": 0.42, "unenhanced_sommerfeld_coefficient_mJ_per_K2_per_mol_of_atoms": 0.98, "density_g_per_cm3": 7.39, "volume_Å3_per_atom": 17.48, "magnetic_order": "none", "dimensions_of_bonding": 3, "is_polar": false, "nearest_neighbours_Å": {"Zr–N": 2.27, "Zr–In": 3.13}, "neighbours": {"Zr": "3 N at 2.27 Å, 3 In at 3.13 Å and 9 Zr (3 at 3.15 and 6 at 3.28 Å)", "In": "6 Zr at 3.13 Å and 6 In at 3.28 Å [cuboctahedron]", "N": "6 Zr at 2.27 Å [NZr₆ octahedron]"}, "lowest_mixture_of_other_formulas": [{"formula": "InZr4N3", "space_group": "P6_3/mmc", "share_of_atoms": 0.667, "formation_energy_eV_per_atom": -1.591, "structure_is_from": "OQMD"}, {"formula": "ZrIn", "space_group": "P4/mmm", "share_of_atoms": 0.333, "formation_energy_eV_per_atom": -0.434, "structure_is_from": "the Materials Project"}], "energy_above_that_mixture_meV_per_atom": 19}, "measured": ["Measured on Zr2InN (P63/mmc): density 7.53 g/cm³ (theoretical density from lattice parameters)."], "structure": {"cell": {"a": 3.283, "c": 22.471}, "sites": [["Zr", "6c", 0, 0, 0.2226], ["In", "3a", 0, 0, 0], ["N", "3b", 0, 0, 0.5]], "relaxed_in": "r²SCAN", "before_relaxation": {"source": "a calculated one from the Alexandria database", "space_group": "R-3m", "cell": {"a": 3.302, "c": 22.611}, "sites": [["Zr", "6c", 0, 0, 0.2224], ["In", "3a", 0, 0, 0], ["N", "3b", 0, 0, 0.5]]}}, "notes_on_the_results": {"notes": ["Through its 3 N, Zr shares edges with 3 Zr, and corners with 9 Zr (Zr–N–Zr 92 to 180°). That count leaves out In.", "The crystal lies 37 meV per atom above another structure of this formula, one from the Materials Project in space group P6_3/mmc. That structure has a formation energy of −1.223 eV per atom and 17.5 Å³ per atom, and is listed with 8 atoms in its primitive cell. On its own mesh of k-points, that structure's gap is zero in r²SCAN. The Materials Project or the COD lists a sample in that space group.", "No lower state came from starting with parallel spins."]}, "run_times": {"relaxation_and_ground_state": ["The learned potential PET-MAD, first guess at the structure, which DFT may not use (4 atoms): 15 s on 4 vCPUs (AMD EPYC).", "r²SCAN single point, 4 runs (4 atoms): from 7 s (121 k-points, spin-polarised) to 10 s (578 k-points, spin-polarised, light settings) on 4 vCPUs (AMD EPYC), summing to 35 s.", "r²SCAN relaxation (4 atoms, 675 k-points, 6 steps): 13 s on 4 vCPUs (AMD EPYC).", "r²SCAN relaxation (4 atoms, 3,200 k-points, 5 steps): 14 s on 16 vCPUs (AMD EPYC).", "r²SCAN single point with band energies (4 atoms, 722 k-points, bands at 319 k-points): 13 s on 4 vCPUs (AMD EPYC).", "Together these used 8.8 vCPU-minutes."]}}